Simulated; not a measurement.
{"formula": "Rb2AcPuTe4", "space_group": "P2/m", "property": "band gap", "method": {"name": "HSE06, without phonons or spin–orbit coupling", "program": "dft", "known_error": "We have no test on such magnets, and in our tests on four magnetic dioxides of actinides HSE06 missed the measured gap by 0.3 eV on average."}, "notes": ["Whether the gap is direct is judged in the zone of the magnetic cell, which is twice as large as the crystal's primitive cell and folds its bands.", "Spin–orbit coupling, which is left out, splits the 5f bands of plutonium, and may change this gap markedly.", "HSE06 with spin–orbit coupling isn't set up here for magnets.", "The remaining notes are on the crystal's structure and ground state.", "A partly filled 5f shell has several states in r²SCAN, and a calculation can end in one that is up to 0.1 eV per atom above the lowest, with another gap and another ranking of the magnetic orders.", "Spin–orbit coupling, which is left out, splits the 5f bands of plutonium, and may change the band gap markedly.", "r²SCAN+rVV10 can choose the wrong magnetic order, or give one to a crystal that really has none."], "caution": "The crystal's structure or ground state is in some doubt; see the notes after the results.", "values": {"band_gap_eV": 2.2, "gap_type": "indirect", "least_direct_gap_eV": 2.27, "band_gap_with_spin_orbit_eV": null}, "structure": {"cell": {"a": 8.169, "b": 4.759, "c": 8.845, "beta": 108.15}, "sites": [["Rb", "1a", 0, 0, 0], ["Rb", "1e", 0.5, 0.5, 0], ["Ac", "1f", 0, 0.5, 0.5], ["Pu", "1g", 0.5, 0, 0.5], ["Te", "2m", 0.2501, 0, 0.714], ["Te", "2n", 0.2771, 0.5, 0.2939]], "relaxed_in": "r²SCAN+rVV10", "starting_structure": "a calculated one from the Alexandria database"}, "ground_state": {"method": "r²SCAN+rVV10", "program": "dft", "energy_above_hull_meV_per_atom": 7, "band_gap_eV": 0.94, "magnetic_order": "antiferromagnetic"}, "notes_on_the_results": {"notes": ["The remaining notes are on the crystal's structure and ground state.", "The ground state's moments on plutonium are the spins alone, without the orbital moments that spin–orbit coupling brings. The real moments on plutonium, and their order, may be quite different, or they may vanish."]}, "run_times": {"this_property": ["HSE06 single point with band energies, 2 runs (16 atoms, 6 k-points, bands at 5 k-points, spin-polarised): 9.8 to 19 min each on 32 vCPUs (Intel Xeon).", "PBEsol+U single point, 2 runs (16 atoms, 6 k-points, spin-polarised): 38 to 60 s each on 4 vCPUs (Intel Xeon).", "PBEsol+U search for the lowest filling of the orbitals (16 atoms, 6 k-points, spin-polarised, light settings): 11 min on 4 vCPUs (Intel Xeon).", "Together these used 16 vCPU-hours."]}}